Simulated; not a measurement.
{"formula": "CaRh2Ge2", "space_group": "I4/mmm", "property": "Seebeck coefficient against doping and temperature", "of": {"carriers": "electrons"}, "method": {"name": "Boltzmann equation at a constant relaxation time, on HSE06's bands with spin–orbit coupling, as our own script fitted them to its levels and r²SCAN's", "program": "The DFT code and BoltzTraP2 26.3.1", "known_error": "In our tests on five undoped semimetals at 300 K, it had the wrong sign in two, and missed the measured coefficients by 8 to 79 μV/K, while it gave another, Fe₂VAl, a false gap of about 1 eV. In later tests with the DFT code on ScAs and WSi₂, whose bands overlap by over 1 eV, it had the right signs, and missed their small coefficients by up to 7 μV/K. Our only test on a doped crystal whose bands overlap by over 0.1 eV in r²SCAN was Cu₃SbSe₄, which is really a semiconductor, and there it missed measured coefficients by up to 370 μV/K."}, "notes": ["Each mass is that of one parabolic band with as many electrons and the same conductivity or Seebeck coefficient. Those are of the electrons alone, and count the undoped crystal's own among them.", "The values without an axis are for grains of all orientations side by side.", "While one sign of carrier conducts, the coefficient depends on how the relaxation time changes with energy, and not on its length. The second set of values has scattering in proportion to the density of states, which in doped crystals missed measurements by more, nearly always falling short, and sometimes had the wrong sign. Among undoped semimetals it had the measured sign in CoSi, NbP, NbAs, TaAs and ScAs, but on r²SCAN's bands not in Fe₂VAl.", "Doping only moves the Fermi level in the static crystal's bands, which is crude at 10²¹ per cm³. Phonon drag and polarons are left out, and whether the crystal can be so doped or so heated isn't calculated."], "caution": "Some of these results are doubtful; see the notes after them.", "values": {"net_doping_per_cm3": [1e+18, 1e+19, 1e+20, 1e+21], "seebeck_coefficient_microvolt_per_K": {"300 K": [0, 0, 0, 1], "600 K": [1, 1, 1, 1], "900 K": [1, 1, 1, 2]}, "seebeck_coefficient_with_scattering_by_density_of_states_microvolt_per_K": {"300 K": [1, 1, 1, 3], "600 K": [2, 2, 3, 6], "900 K": [3, 3, 4, 9]}, "seebeck_coefficient_by_axis_microvolt_per_K": {"a": {"300 K": [0, 0, 0, 0], "600 K": [-1, -1, -1, 0], "900 K": [-1, -1, -1, -1]}, "c": {"300 K": [1, 1, 1, 2], "600 K": [2, 2, 2, 3], "900 K": [3, 3, 3, 5]}}, "conductivity_over_relaxation_time_1e18_per_ohm_m_s": {"300 K": [480, 480, 480, 480], "600 K": [480, 480, 480, 470], "900 K": [480, 480, 480, 470]}, "conductivity_over_relaxation_time_by_axis_1e18_per_ohm_m_s": {"a": {"300 K": [360, 360, 360, 360], "600 K": [360, 360, 360, 360], "900 K": [360, 360, 360, 360]}, "c": {"300 K": [710, 710, 710, 700], "600 K": [710, 710, 710, 700], "900 K": [700, 700, 700, 690]}}, "undoped_seebeck_coefficient_microvolt_per_K": {"300 K": 0, "600 K": 1, "900 K": 1}, "undoped_seebeck_coefficient_with_scattering_by_density_of_states_microvolt_per_K": {"300 K": 1, "600 K": 2, "900 K": 3}, "undoped_seebeck_coefficient_by_axis_microvolt_per_K": {"a": {"300 K": 0, "600 K": -1, "900 K": -1}, "c": {"300 K": 1, "600 K": 2, "900 K": 3}}, "undoped_conductivity_over_relaxation_time_1e18_per_ohm_m_s": {"300 K": 480, "600 K": 480, "900 K": 480}, "undoped_conductivity_over_relaxation_time_by_axis_1e18_per_ohm_m_s": {"a": {"300 K": 360, "600 K": 360, "900 K": 360}, "c": {"300 K": 710, "600 K": 710, "900 K": 700}}, "undoped_carriers_of_each_sign_per_cm3": {"300 K": 5.1e+21, "600 K": 5.1e+21, "900 K": 5.1e+21}, "fermi_level_above_the_conduction_band_bottom_eV": {"300 K": [1.3, 1.3, 1.31, 1.38], "600 K": [1.3, 1.3, 1.31, 1.38], "900 K": [1.3, 1.3, 1.3, 1.38]}, "conductivity_mass_in_electron_masses": {"300 K": [0.74, 0.74, 0.75, 0.78], "600 K": [0.74, 0.75, 0.75, 0.78], "900 K": [0.75, 0.75, 0.75, 0.79]}, "seebeck_mass_in_electron_masses": {"300 K": [0.5, 0.5, 0.49, 0.49], "600 K": [0.5, 0.5, 0.5, 0.5], "900 K": [0.51, 0.51, 0.52, 0.53]}, "overlap_of_these_bands_eV": 2.42}, "structure": {"cell": {"a": 4.143, "c": 10.41}, "sites": [["Ca", "2a", 0, 0, 0], ["Rh", "4d", 0, 0.5, 0.25], ["Ge", "4e", 0, 0, 0.3733]], "relaxed_in": "r²SCAN", "starting_structure": "a calculated one from the Materials Project"}, "ground_state": {"method": "r²SCAN", "program": "dft", "energy_above_hull_meV_per_atom": 0, "magnetic_order": "none"}, "notes_on_the_results": {"notes": ["The bands are r²SCAN's, corrected by a fit to HSE06's own levels at 80 k-points. Near the edges the fit misses a point that is left out of it by about 23 meV, on average.", "The bands have an overlap of 2.42 eV, against an overlap of 2.04 eV in r²SCAN with spin–orbit coupling. A narrow gap or an overlap can change much with the method, and these results with it.", "Within 0.3 eV of their bottom, the conduction bands have minima at the zone-boundary point k = (0.5, 0.5, 0.5) (2 valleys). Here k is in the reciprocal axes of the conventional cell. Valleys with a barrier of under 15 meV between them count as one.", "BoltzTraP2 interpolated the bands from 828 k-points that symmetry leaves distinct, and misses further points in and around the overlap by about 8 meV.", "If the real crystal has a gap, even HSE06 may leave it too narrow or closed, since the structure was relaxed without one, which can move the bonds that set it.", "The undoped crystal's own electrons and holes change the coefficient by 10 μV/K or more up to 10²¹ per cm³ at 300 K, up to 10²¹ at 600 K and up to 10²¹ at 900 K, and the second set's often at heavier doping and lower temperature too. Those values, of which some even have their sign reversed, hang on the overlap, and on giving electrons and holes the same relaxation time.", "The undoped values hang on the overlap, and the coefficient above all on the assumption that electrons and holes have the same relaxation time.", "No doping that was calculated gives the coefficient the carriers' own sign, so they have no power factor."]}, "run_times": {"this_property": ["r²SCAN+SOC single point with band energies, 9 runs (5 atoms, 576 k-points): from 11 s (bands at 56 k-points) to 19 s (bands at 133 k-points) on 16 vCPUs (AMD EPYC), summing to 2.1 min.", "r²SCAN+SOC single point with band energies, 2 runs (5 atoms, 576 k-points): 20 s (bands at 7 k-points) and 23 s (bands at 12 k-points) on 4 vCPUs (AMD EPYC).", "Gaussian-process model of a hybrid's correction to the bands, 5 runs: 1 to 2 s each on 4 vCPUs (AMD EPYC), summing to 9 s.", "HSE06+SOC single point with band energies, 4 runs (5 atoms, 75 k-points, light settings): from 3.5 min (bands at 16 k-points) to 4.2 min (bands at 20 k-points) on 16 vCPUs (AMD EPYC), summing to 15 min.", "BoltzTraP2, band interpolation and Boltzmann transport (5 atoms, 9 bands, 828 irreducible k-points): 47 s on 4 vCPUs (AMD EPYC).", "BoltzTraP2, band interpolation and search for valleys (5 atoms, 9 bands, 828 irreducible k-points): 37 s on 4 vCPUs (AMD EPYC).", "Together these used 4.8 vCPU-hours."]}}